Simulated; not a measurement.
{"property": "how strain changes a point defect's energies", "host": "rock-salt TiN", "formula": "TiN", "defect": "Ag on a site of Ti", "symbol": "Ag_Ti", "method": "Plane-wave PAW DFT, in a supercell of 128 sites with 6×6×6 k-points, Methfessel–Paxton smearing of 0.2 eV and the defect's own symmetry, at 0 K and without vibrations, dispersion or spin–orbit coupling. It started on that site and was rattled and relaxed, and no other site was searched. PBEsol relaxed the atoms to 0.005 eV/Å without strain, and to 0.01 at each strain of the series. r²SCAN and RPBE each moved the atoms again, without strain. Each method has its own lattice and elastic constants, and its cutoff's middle is 510 eV in PBEsol, 570 eV in r²SCAN and 510 eV in RPBE. Each relaxed cell was searched for lower electronic states of that symmetry. A strained one starts from the unstrained structure and magnetic order, so another form may come lower under strain. Dipoles come from the stress less the perfect supercell's, averaged over the defect's own symmetry.", "known_error": "On about 4×4×4 k-points the main method (PBEsol, or RPBE in Fe, Co and Ni) missed 63 measured volumes of solutes and vacancies in elemental metals by just over 25% of their mean size on average, with every clear sign right, which narrowly fails a mark that was set beforehand. It was worst in iron and for both vacancies that were checked, whose contractions came out about twice the measured ones. No compound was checked. The series' departures from straight lines depend on the k-mesh, and are unsure.", "definitions": "Strain and stress are positive in tension. The conventional cell's a lies along x and its b in the plane of x and y, and tensors are listed as xx, yy, zz, yz, xz and xy. The elastic dipole is minus the formation energy's slope in the strain, with the atoms' chemical potentials fixed. The relaxation volume is that energy's slope in the pressure, where 1 Å³ is 6.24 meV/GPa. It's the crystal's change of volume at a fixed number of sites. An atom's listed neighbours are only its nearest, and may leave out bonds that are over about a tenth longer. Under biaxial strain the crystal is a film on the named plane with a free face, and under uniaxial stress a bar along the named direction with free sides, both by linear elasticity.", "notes": [], "host_crystal": {"space_group": "Fm-3m", "a_b_c_Å": {"PBEsol": [4.204, 4.204, 4.204], "r²SCAN": [4.232, 4.232, 4.232], "RPBE": [4.274, 4.274, 4.274]}, "volume_per_atom_Å3": {"PBEsol": 9.29, "r²SCAN": 9.47, "RPBE": 9.76}, "bulk_modulus_GPa": {"PBEsol": 301, "r²SCAN": 296, "RPBE": 262}, "elastic_constants_in_PBEsol_GPa": {"C11": 644, "C12": 129, "C44": 173}}, "structure_in_PBEsol": {"point_group_within_0.04_Å": "m-3m", "in_words": "One Ag has 6 N at 2.25 Å, and lies on a site of Ti, which in the perfect crystal has 6 neighbours at a mean 2.10 Å.", "nearest_atoms_Å": ["Ag 0.00 0.00 0.00", "N 2.25 0.00 0.00", "N 0.00 0.00 -2.25", "N 0.00 0.00 2.25", "N 0.00 -2.25 0.00", "N 0.00 2.25 0.00", "N -2.25 0.00 0.00"]}, "Bader_charges_and_volumes_in_PBEsol": "Ag +0.50 e and 12.6 Å³; the perfect host's N -1.73 e and 10.8 Å³; the perfect host's Ti +1.73 e and 7.8 Å³", "elastic_dipole_eV": {"PBEsol": [11.1, 11.1, 11.1, 0.0, 0.0, 0.0], "r²SCAN": [11.3, 11.3, 11.3, 0.0, 0.0, 0.0], "RPBE": [11.0, 11.0, 11.0, 0.0, 0.0, 0.0]}, "relaxation_volume_Å3": {"PBEsol": 5.9, "r²SCAN": 6.1, "RPBE": 6.7}, "slopes_of_the_formation_energy": {"meV_per_%_of_biaxial_strain": {"(0 0 1)": {"PBEsol": -178, "r²SCAN": -177, "RPBE": -169}}, "meV_per_%_of_strain_under_uniaxial_stress": {"[1 0 0]": {"PBEsol": -74, "r²SCAN": -73, "RPBE": -69}}}, "agreement_of_the_methods": "Each of the defect's volumes and slopes has 3 methods. Of the 3 that aren't close to zero, they agree on every sign, and their range is a median 7% of the largest size.", "series_in_PBEsol": {"hydrostatic_pressure": {"volume_change_%": [-1.5, 0.0, 1.5], "pressure_GPa": [4.67, 0.0, -4.36], "defect": {"change_in_formation_energy_meV": [169, 0, -165], "mean_distance_from_Ag_to_its_6_nearest_N_Å": [2.243, 2.255, 2.269]}}, "biaxial_strain_on_(0 0 1)": {"strain_%": [-2.0, -1.0, 0.0, 1.0, 2.0], "stress_GPa": [-16.43, -7.69, 0.0, 6.76, 12.67], "volume_change_per_unit_strain": 1.6, "defect": {"change_in_formation_energy_meV": [350, 177, 0, -179, -362], "mean_distance_from_Ag_to_its_6_nearest_N_Å": [2.229, 2.242, 2.255, 2.27, 2.285]}}, "uniaxial_stress_along_[1 0 0]": {"strain_%": [-1.0, 0.0, 1.0], "stress_GPa": [-6.35, 0.0, 5.67], "volume_change_per_unit_strain": 0.67, "defect": {"change_in_formation_energy_meV": [72, 0, -76], "mean_distance_from_Ag_to_its_6_nearest_N_Å": [2.25, 2.255, 2.261]}}}, "run_times": ["PBEsol relaxation, in the DFT code (128 atoms): 48 s on 32 vCPUs (AMD EPYC 9755).", "PBEsol relaxation and search for lower states of the perfect supercell, in the DFT code (128 atoms): 64 s on 32 vCPUs (AMD EPYC).", "PBEsol relaxation and search for lower states, in the DFT code (128 atoms): 364 s on 32 vCPUs (AMD EPYC 9755).", "PBEsol relaxations and searches for lower states under strain of the perfect supercell, in the DFT code, 3 runs (128 atoms): 137 to 483 s each on 32 vCPUs (AMD EPYC).", "PBEsol relaxations and searches for lower states under strain, in the DFT code, 3 runs (128 atoms): 382 to 1,668 s each on 32 vCPUs (Intel Xeon).", "r²SCAN relaxation and search for lower states of the perfect supercell, in the DFT code (128 atoms): 95 s on 32 vCPUs (AMD EPYC).", "r²SCAN relaxation and search for lower states, in the DFT code (128 atoms): 417 s on 32 vCPUs (AMD EPYC 9755).", "RPBE relaxation and search for lower states of the perfect supercell, in the DFT code (128 atoms): 60 s on 32 vCPUs (AMD EPYC).", "RPBE relaxation and search for lower states, in the DFT code (128 atoms): 384 s on 32 vCPUs (Intel Xeon)."]}